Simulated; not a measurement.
{"formula": "KLaTiS4", "space_group": "P2_1/m", "property": "Bader charges", "method": {"name": "r²SCAN+rVV10, with Bader's analysis of the density", "program": "our DFT code", "known_error": "In our tests on over 100 crystals, our DFT code's and VASP's mean charges of an element differed by 0.01 e in the median, and by about 0.3 e at most, in perchlorates, where our DFT code's match a calculation with all the electrons."}, "notes": ["A Bader charge is not an oxidation state: in a salt it's usually smaller, and in an alloy it also counts how the atoms share the space.", "Our own script averages the atoms' charges, and gives any maximum of the density on a bond between two like atoms of a non-metal or metalloid to those atoms.", "The remaining notes are on the crystal's structure and ground state.", "The gap in r²SCAN+rVV10 is typically 20 to 30% too narrow, by our tests."], "values": {"mean_charges_e": {"K": 0.85, "La": 1.94, "Ti": 1.77, "S": -1.14}, "mean_basin_volumes_Å3": {"K": 21.7, "La": 21.3, "Ti": 9.8, "S": 33.4}}, "structure": {"cell": {"a": 6.846, "b": 6.632, "c": 8.636, "beta": 107.99}, "sites": [["K", "2e", 0.2227, 0.25, 0.4337], ["La", "2e", 0.2706, 0.25, 0.9451], ["Ti", "2e", 0.7177, 0.25, 0.8097], ["S", "2e", 0.9132, 0.25, 0.0706], ["S", "2e", 0.9218, 0.25, 0.6515], ["S", "4f", 0.5055, 0.0077, 0.226]], "relaxed_in": "r²SCAN+rVV10", "starting_structure": "a calculated one from the Alexandria database"}, "ground_state": {"method": "r²SCAN+rVV10", "program": "our DFT code", "energy_above_hull_meV_per_atom": 21, "magnetic_order": "none"}, "run_times": {"this_property": ["Our DFT code, r²SCAN+rVV10 single point with Bader charges (14 atoms, 96 k-points): 15 s on 16 vCPUs (Intel Xeon)."]}}